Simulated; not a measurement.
{"material": "amorphous As₃₄Ge₂₉Se₃₇", "family": "infrared chalcogenide glasses", "design": {"base": "As", "second": "Ge", "second_percent": 29, "third": "Se", "third_percent": 37, "fourth": null, "fourth_percent": 0}, "nominal_atomic_percent": {"As": 34.0, "Ge": 29.0, "Se": 37.0}, "method": "One cell of this glass, which learned potentials quenched from the melt and DFT then relaxed. One cell's values scatter about the glass's. The melts were cooled under a load, which was chosen to bring six trial glasses near their measured densities. So fast a quench leaves more disorder than a real glass has, and the composition may really crystallise or unmix. VASP then calculated the cells in r²SCAN+rVV10 at one k-point, without spin. A cell counts as relaxed if no force is over 0.15 eV/Å. A learned potential proposes how the ions follow a strain or a field, and directions in which it slides are pinned. That can leave one cell's modulus a fifth too high. The moduli are Voigt's averages, an upper bound. Neighbours are counted within 0.4 Å of the sum of their covalent radii but not across four-membered rings, and their means are over the atoms. The mean bond length averages each kind of bond's median. The formation energy is from the elements' crystals and molecules, whose runs had their own cutoff and k-meshes, with no correction. The electrons' responses are plain r²SCAN's. The spectrum is of independent electrons on a finer mesh, with the empty bands raised by HSE06's shift. Tauc's line is fitted where α is 100,000 to 400,000 per cm. The index is at 1550 nm, from that spectrum alone. The index leaves out the defects' absorption, below the Tauc gap or under 0.25 eV in r²SCAN. A nearly gapless cell's index can be a fifth from the others'.", "check_against_measurements": {"summary": "Against measurements on chalcogenide films and glasses, this method's mean error, and its root-mean-square error in a change, were: density 3% low and 4% (32 cases, and 1 with no value); Young's modulus 14% low and 20% (32 cases); index 7% high and 11% (18 cases); dielectric constant κ 4% high and 24% (8 cases, and 2 with no value); Tauc gap 22% low and 29% (27 cases). Over amorphous materials of all sorts, they were 1% high and 2% for 50 bond lengths, and 1% high and 13% for 53 coordination numbers. Between like materials the Tauc gap did no better than predicting no change. There were too few cases to judge dielectric constant κ. No formation energy or thermal conductivity was compared.", "properties": {"density": {"bar": "met", "least_change_taken_as_resolved": "10%"}, "Young's modulus": {"bar": "missed, with an error in a change of 20%, against a bar of 13% and 44% for predicting no change", "least_change_taken_as_resolved": "22%"}, "refractive index": {"bar": "missed, with an error in a change of 11%, against a bar of 3.5% and 22% for predicting no change", "least_change_taken_as_resolved": "13%"}, "mean bond length": {"bar": "missed, with an error in a change of 2.7% among films, against a bar of 2% and 22% for predicting no change", "least_change_taken_as_resolved": "4%"}, "mean coordination number": {"bar": "missed, with an error in a change of 13% (15% among films), against a bar of 10% and 69% for predicting no change", "least_change_taken_as_resolved": "17%"}}, "failed": {"Tauc gap, between like materials": "an error in a change of 29%, against a bar of 9% and 24% for predicting no change"}}, "atoms_in_the_cell": {"As": 34, "Ge": 29, "Se": 37}, "density_g_per_cm3": 4.627, "youngs_modulus_gpa": 26.094, "mean_coordination": 2.94, "mean_bond_length_angstrom": 2.443, "formation_energy_ev_per_atom": -0.046, "refractive_index": 3.666, "tauc_gap_ev": 0.775, "bulk_modulus_gpa": 19.41, "shear_modulus_gpa": 10.225, "electronic_dielectric_constant": 11.276, "hse06_gap_between_levels_at_gamma_ev": 0.776, "failures": ["It gave no ions' response. The learned potential, which proposes the ions' moves, kept sliding into other minima."], "structure_from_the_learned_potential": {"cubic_cell_side_angstrom": 13.88, "positions_angstrom": {"As": [[8.561, 2.689, 4.571], [6.492, 8.319, 2.052], [7.912, 6.85, 0.461], [12.011, 0.925, 10.955], [10.775, 5.35, 2.988], [10.413, 4.304, 5.167], [7.87, 0.983, 9.99], [6.674, 9.077, 8.364], [13.219, 7.737, 2.794], [5.168, 1.225, 12.46], [5.828, 7.059, 7.177], [8.314, 2.108, 7.811], [7.668, 7.359, 5.506], [4.079, 8.429, 6.056], [7.721, 10.425, 2.504], [3.839, 7.475, 13.267], [8.208, 2.952, 2.162], [13.633, 0.228, 3.612], [8.262, 3.161, 11.061], [11.589, 11.24, 3.568], [6.792, 4.047, 5.574], [4.674, 9.628, 4.056], [11.617, 13.394, 2.397], [10.68, 2.928, 2.084], [11.926, 12.299, 0.23], [8.647, 5.359, 6.59], [6.522, 5.862, 3.917], [5.399, 1.063, 9.964], [6.834, 10.355, 4.807], [6.548, 7.939, 10.528], [1.485, 13.123, 2.187], [12.046, 6.211, 6.948], [5.871, 13.59, 7.052], [6.71, 3.032, 12.978]], "Ge": [[0.241, 5.424, 8.384], [9.126, 13.864, 6.763], [11.814, 6.958, 11.158], [4.382, 10.016, 8.073], [13.608, 10.149, 2.675], [2.5, 6.746, 4.922], [3.867, 4.32, 10.673], [0.035, 7.133, 5.149], [3.169, 0.793, 3.233], [9.988, 1.951, 12.326], [9.897, 8.264, 0.34], [6.842, 13.393, 12.999], [10.125, 9.456, 2.591], [2.113, 1.82, 8.851], [1.323, 7.027, 1.541], [6.147, 12.224, 1.246], [13.538, 12.083, 5.295], [5.353, 9.237, 0.113], [6.982, 9.712, 12.172], [11.848, 11.993, 8.549], [8.401, 5.389, 2.393], [4.152, 8.022, 10.919], [1.655, 3.247, 5.588], [1.297, 3.361, 1.782], [0.528, 0.098, 9.819], [10.624, 5.223, 8.783], [12.442, 8.448, 7.937], [13.277, 0.102, 12.936], [6.579, 12.771, 4.82]], "Se": [[13.842, 10.868, 0.421], [1.735, 8.524, 13.591], [3.123, 6.33, 9.649], [0.158, 2.973, 7.466], [7.714, 12.251, 7.863], [9.585, 6.718, 10.403], [4.091, 11.158, 0.719], [0.345, 12.034, 8.384], [0.163, 3.931, 3.825], [10.492, 2.785, 8.541], [3.594, 2.944, 2.276], [11.49, 13.769, 7.004], [5.59, 0.134, 2.893], [11.951, 7.222, 13.519], [10.372, 8.068, 4.396], [2.755, 1.098, 5.573], [5.1, 4.78, 12.672], [1.078, 1.358, 0.402], [1.205, 12.874, 11.843], [11.071, 3.585, 13.688], [9.304, 9.976, 12.663], [11.03, 12.624, 10.71], [10.68, 10.083, 7.785], [9.063, 0.164, 13.674], [3.895, 12.216, 7.277], [3.335, 4.833, 6.088], [13.269, 8.545, 10.186], [3.377, 6.599, 2.686], [0.353, 9.119, 6.539], [6.51, 11.831, 11.219], [1.953, 2.993, 10.997], [8.869, 13.313, 4.462], [3.033, 9.916, 10.001], [5.303, 3.32, 9.084], [0.91, 5.061, 0.217], [1.634, 11.018, 3.864], [12.611, 4.768, 10.395]]}}, "structure_relaxed_by_dft": {"cubic_cell_side_angstrom": 13.956, "positions_angstrom": {"As": [[9.276, 2.707, 4.55], [6.677, 8.108, 1.923], [8.094, 6.677, 0.354], [12.011, 0.875, 10.94], [10.872, 5.923, 3.122], [10.757, 4.638, 5.203], [7.97, 1.003, 10.071], [6.749, 8.992, 8.409], [13.419, 7.869, 2.901], [5.295, 0.98, 12.522], [5.832, 6.985, 7.241], [8.319, 2.216, 7.944], [7.418, 7.298, 5.344], [4.17, 8.415, 6.058], [7.877, 10.231, 2.378], [3.906, 7.581, 13.332], [8.8, 2.85, 2.165], [13.48, 0.264, 3.651], [8.134, 3.245, 11.123], [11.582, 11.213, 3.639], [7.207, 3.729, 5.482], [4.842, 9.423, 4.01], [11.462, 13.35, 2.465], [11.228, 2.933, 1.806], [11.831, 12.337, 0.263], [8.752, 5.465, 6.426], [6.6, 5.515, 3.821], [5.492, 0.952, 10.036], [6.946, 10.385, 4.713], [6.579, 7.84, 10.555], [1.352, 13.312, 2.275], [12.066, 6.393, 7.127], [5.806, 13.598, 6.986], [6.743, 2.855, 13.135]], "Ge": [[0.201, 5.62, 8.541], [9.046, 0.129, 6.771], [11.91, 6.922, 11.151], [4.441, 9.971, 8.098], [13.706, 10.274, 2.753], [2.531, 6.797, 4.94], [3.901, 4.224, 10.937], [0.085, 7.188, 5.257], [2.968, 0.859, 3.428], [10.019, 2.167, 12.288], [9.993, 8.216, 0.237], [7.05, 13.201, 12.986], [10.244, 9.453, 2.461], [2.101, 1.901, 9.016], [1.348, 7.096, 1.56], [6.715, 12.428, 1.462], [13.557, 12.225, 5.316], [5.526, 9.283, 0.104], [7.089, 9.65, 12.169], [11.817, 12.169, 8.467], [8.611, 5.306, 2.353], [4.168, 7.974, 10.948], [1.531, 3.354, 5.692], [1.107, 3.406, 1.844], [0.417, 0.206, 9.936], [10.224, 5.514, 8.524], [12.53, 8.631, 8.037], [13.178, 0.094, 13.039], [6.363, 12.793, 4.727]], "Se": [[13.787, 10.915, 0.464], [1.815, 8.64, 13.732], [3.124, 6.171, 9.819], [0.141, 3.169, 7.663], [7.742, 12.401, 7.871], [9.611, 6.732, 10.504], [4.592, 11.267, 0.968], [0.244, 12.291, 8.369], [0.016, 4.009, 3.925], [10.492, 3.094, 8.565], [3.371, 2.951, 2.369], [11.417, 13.954, 6.914], [5.27, 0.301, 3.099], [12.055, 7.236, 13.524], [10.332, 8.016, 4.346], [2.378, 1.124, 5.741], [5.134, 4.663, 12.925], [0.899, 1.376, 0.454], [0.986, 12.897, 11.914], [11.214, 3.779, 13.578], [9.427, 9.918, 12.62], [10.983, 12.677, 10.64], [10.758, 10.218, 7.631], [9.288, 0.271, 13.543], [3.913, 12.262, 7.581], [3.346, 4.824, 6.078], [13.162, 8.781, 10.335], [3.349, 6.534, 2.685], [0.434, 9.213, 6.642], [6.656, 11.72, 11.106], [2.017, 2.85, 11.262], [8.547, 13.738, 4.464], [3.031, 9.831, 9.999], [5.28, 3.247, 9.276], [0.807, 5.124, 0.273], [1.612, 11.235, 4.004], [12.961, 4.869, 10.614]]}}, "run_times": ["melt and quench on a learned NEP in LAMMPS, and an anneal on PET-MAD-S 1.6, 6 runs (100 atoms): 1,154 to 1,703 s each on 4 vCPUs (AMD EPYC).", "r²SCAN+rVV10 relaxation in VASP, 6 runs (100 atoms): 300 to 1,896 s each on 16 vCPUs (AMD EPYC, Intel Xeon).", "r²SCAN response to a field in VASP, 4 runs (100 atoms): 2,286 to 3,455 s each on 16 vCPUs (AMD EPYC).", "r²SCAN+rVV10 force constants in VASP, 3 runs (100 atoms): 553 to 677 s each on 16 vCPUs (AMD EPYC).", "r²SCAN+rVV10 elastic constants in VASP, 6 runs (100 atoms): 897 to 1,231 s each on 16 vCPUs (AMD EPYC).", "HSE06 levels in VASP, 4 runs (100 atoms): 197 to 339 s each on 16 vCPUs (AMD EPYC, Intel Xeon).", "r²SCAN optical spectrum in VASP, 4 runs (100 atoms): 391 to 739 s each on 16 vCPUs (AMD EPYC, Intel Xeon).", "r²SCAN+rVV10 force constants in VASP, with no result: 366 s on 16 vCPUs (AMD EPYC)."]}